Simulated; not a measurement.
{"formula": "KCrZrS4", "space_group": "Pm", "property": "magnetic ordering temperature, exchange couplings and magnons", "method": {"name": "r²SCAN fit to collinear orders' energies, with a classical Monte Carlo", "program": "The DFT code and UppASD 6.0.2", "known_error": "On insulators in our tests, it came within a quarter of the measured ordering temperature for 8 of 17, and was mostly too high."}, "notes": ["The couplings are from the energies of collinear orders, with the relaxed crystal held. 16 runs were made, in cells of up to 28 atoms. The k-meshes have 18 to 30 points.", "The Curie–Weiss temperature is much rougher than an ordering temperature, and can have the wrong sign where couplings compete.", "A coupling's neighbours are the number of such pairs that an atom of its first site has, on average.", "With the same couplings, quantum spins S would have mean-field and Curie–Weiss temperatures (S + 1)/S times as large as these classical ones.", "For Cr, Mn, Fe and Ni, r²SCAN's couplings are about 1.2 to 2.2 times too strong (judging by Alaei et al., arXiv:2504.15764). Classical spins order too low, which partly hides that in the temperature.", "The remaining notes are on the crystal's structure and ground state.", "r²SCAN can choose the wrong magnetic order, or give one to a crystal that really has none."], "caution": "Some of these results are doubtful; see the notes after them.", "structure": {"cell": {"a": 6.143, "b": 3.663, "c": 7.861, "beta": 104.99}, "sites": [["K", "1a", 0, 0, 0], ["Cr", "1a", 0.1425, 0, 0.5073], ["Zr", "1b", 0.6427, 0.5, 0.5034], ["S", "1a", 0.53, 0, 0.693], ["S", "1a", 0.7576, 0, 0.3161], ["S", "1b", 0.0533, 0.5, 0.6857], ["S", "1b", 0.2319, 0.5, 0.3274]], "relaxed_in": "r²SCAN", "starting_structure": "a guess, made by putting other elements into another crystal's structure, and relaxing or resizing it with learned potentials"}, "values": {"neel_temperature_K": 44, "mean_field_temperature_K": 117, "curie_weiss_temperature_K": 53, "model_keeps_the_order": true, "magnon_bandwidth_meV": 38, "fastest_magnon_speed_km_per_s": 5.1, "mean_spins_with_what_they_induce_μB": {"Cr": 3.0}, "chief_couplings": [{"pair": "Cr–Cr", "distance_Å": 3.66, "neighbours": 2, "spins": "parallel", "J_meV": 12.3}, {"pair": "Cr–Cr", "distance_Å": 6.14, "neighbours": 2, "spins": "opposed", "J_meV": 0.16}, {"pair": "Cr–Cr", "distance_Å": 7.15, "neighbours": 4, "spins": "opposed", "J_meV": -2.1}, {"pair": "Cr–Cr", "distance_Å": 7.33, "neighbours": 2, "spins": "parallel", "J_meV": -1.2}]}, "ground_state": {"method": "r²SCAN", "program": "dft", "energy_above_hull_meV_per_atom": 0, "magnetic_order": "antiferromagnetic"}, "notes_on_the_results": {"notes": ["They are fitted to E = −Σ J e·e over pairs of unit vectors, so a positive J favours parallel spins. There are 5 couplings, out to 7.9 Å, which take in those of longer bonds. Of the couplings, 1 is too small to tell from none, and taken as none. The fit misses the energies by 0.09 meV per spin, where those energies span 33 meV per spin.", "All of one atom's couplings add up to: Cr +30.3 meV. In such a sum each counts as positive where it favours this order. In the model, parallel spins lie 8.2 meV per spin above this order, with the structure held.", "In the model this order is stable against every small turn, so no spiral, canting or other order lies lower.", "In one direction its order has next to no stiffness, since its layers or chains are hardly coupled or since couplings cancel, and a lone layer or chain of such spins never quite orders. So the Monte Carlo's figure is only an estimate: the temperature at which the order spreads across the finite sample that was simulated, or across one of its layers. Whether and where the real crystal orders would depend on its anisotropy and on quantum fluctuations, which are left out.", "The magnons are from linear spin-wave theory without anisotropy. The long waves' speed in the slowest direction couldn't be settled.", "The remaining notes are on the crystal's structure and ground state.", "Without a U, the gap in r²SCAN of a compound with moments on an open d shell can be several times too narrow."]}, "run_times": {"this_property": ["r²SCAN single point, 12 runs (14 atoms, 30 k-points, spin-polarised): 10 to 25 s each on 4 vCPUs (AMD EPYC), summing to 3.2 min.", "r²SCAN single point, 4 runs (28 atoms, spin-polarised): from 7 s (20 k-points) to 25 s (18 k-points) on 16 vCPUs, summing to 63 s.", "UppASD, classical Heisenberg Monte Carlo temperature scan with the model's ground state and spin waves (2 spins and 10 couplings per cell, supercells of some thousands of spins): 17 s on 16 vCPUs (AMD EPYC).", "Together these used 34 vCPU-minutes."]}}